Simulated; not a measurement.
{"formula": "AgAuCl6", "space_group": "C2/m", "property": "Bader charges", "method": {"name": "r²SCAN+rVV10, with Bader's analysis of the density", "program": "our DFT code", "known_error": "In our tests on over 100 crystals, our DFT code's and VASP's mean charges of an element differed by 0.01 e in the median, and by about 0.3 e at most, in perchlorates, where our DFT code's match a calculation with all the electrons."}, "notes": ["Sites are numbered by element in the order of the structure's list, and are given only where an element's atoms differ by 0.05 e or more.", "A Bader charge is not an oxidation state: in a salt it's usually smaller, and in an alloy it also counts how the atoms share the space.", "Our own script averages the atoms' charges, and gives any maximum of the density on a bond between two like atoms of a non-metal or metalloid to those atoms.", "The values leave out spin–orbit coupling.", "The remaining notes are on the crystal's structure and ground state.", "r²SCAN+rVV10 puts Cu's and Ag's filled d levels too high, so such a compound's gap is typically 1 to 2 eV too narrow, and can close."], "caution": "The crystal's structure or ground state is in some doubt; see the notes after the results.", "structure": {"cell": {"a": 7.27, "b": 8.262, "c": 7.346, "beta": 103.59}, "sites": [["Ag", "2a", 0, 0, 0], ["Au", "2c", 0, 0, 0.5], ["Cl", "4i", 0.3511, 0, -0.034], ["Cl", "8j", 0.0529, 0.1952, 0.2957]], "relaxed_in": "r²SCAN+rVV10", "starting_structure": "a calculated one from the Alexandria database"}, "values": {"mean_charges_e": {"Ag": 0.71, "Au": 0.85, "Cl": -0.26}, "charges_of_unlike_sites_e": {"Cl1": -0.09, "Cl2": -0.34}, "mean_basin_volumes_Å3": {"Ag": 18.4, "Au": 21.7, "Cl": 27.3}}, "ground_state": {"method": "r²SCAN+rVV10", "program": "our DFT code", "energy_above_hull_meV_per_atom": 54, "magnetic_order": "none"}, "notes_on_the_results": {"notes": ["The basins leave out 5% of the cell, where the density is under 0.001 electrons per bohr³.", "The remaining notes are on the crystal's structure and ground state.", "The crystal's relaxation moved far from the starting structure."]}, "run_times": {"this_property": ["Our DFT code, r²SCAN+rVV10 single point with Bader charges (8 atoms, 192 k-points): 19 s on 4 vCPUs (AMD EPYC)."]}}